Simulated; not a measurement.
{"formula": "MgV3O9", "space_group": "C2/c", "property": "orbital make-up of the electronic states", "method": {"name": "r²SCAN, with Löwdin's projections of the states", "program": "our DFT code", "known_error": "In our tests on 61 crystals, our DFT code and VASP agreed within 0.05 eV on a centre and 1 point on a share nine times in ten, but another choice of orbitals often changes a share by 10 to 60% of itself, and typically moves a centre by 0.1 eV, or by 0.3 for an early metal's d and 0.7 for a metal's p."}, "notes": ["Our DFT code projects the states on free atoms' orbitals, made orthogonal by Löwdin's method, and our own script averages over energy, so counts and shares are approximate.", "A shell's centre is the mean energy of the middle 80% of its filled states, over all its element's atoms, and its marks are the means around their 10% and 90% points. Its count includes its share of the bonds, so a formally empty shell has one too.", "What a shell has below the lowest energy that is counted, as in the 2s bands of N, O and F, is left out, so its count can be short.", "Energies are from the valence-band top, and states are counted down to −12 eV. A shell may have gaps between its marks, so its centre is a mean and needn't be a level. Weight in a distant band can pull a mark far out, and the centre too.", "The shares of the highest filled and the lowest empty state are means over any states that are degenerate with them. Those within 0.3 eV can differ, since a flatter band nearby can outweigh that state.", "The rest of the states lies in shells that aren't named, such as most elements' outer s, or in no orbital, as between the atoms. Most metals' empty p shells aren't projected on, so their neighbours' counts and shares take in part of that weight.", "The remaining notes are on the crystal's structure and ground state.", "Where the moments lie on non-metals, the gap in r²SCAN can be far narrower than a hybrid functional's.", "r²SCAN can choose the wrong magnetic order, or give one to a crystal that really has none."], "caution": "The crystal's structure or ground state is in some doubt; see the notes after the results.", "structure": {"cell": {"a": 14.189, "b": 7.21, "c": 10.144, "beta": 127.15}, "sites": [["Mg", "4c", 0.25, 0.25, 0], ["V", "4e", 0, 0.4643, 0.25], ["V", "8f", 0.1231, 0.1031, 0.1823], ["O", "4a", 0, 0, 0], ["O", "8f", 0.0748, 0.3264, 0.2007], ["O", "8f", 0.0932, 0.3878, 0.9023], ["O", "8f", 0.1688, 0.0266, 0.8451], ["O", "8f", 0.2313, 0.131, 0.1689]], "relaxed_in": "r²SCAN", "starting_structure": "a calculated one from the Alexandria database"}, "values": {"filled_shells": {"V 3d": {"electrons_per_atom": 2.9, "centre_eV": -3.24, "lower_mark_eV": -4.4, "upper_mark_eV": -1.8}, "O 2p": {"electrons_per_atom": 4.8, "centre_eV": -2.23, "lower_mark_eV": -4.1, "upper_mark_eV": -0.5}}, "shares_within_0.3_eV_of_the_valence_band_top_percent": {"O 2p": 97, "V 3d": 1, "the rest": 1}, "shares_within_0.3_eV_of_the_conduction_band_bottom_percent": {"O 2p": 97, "V 3d": 2, "the rest": 1}, "shares_of_the_highest_filled_state_percent": {"O 2p": 98, "V 3d": 1, "the rest": 1}, "shares_of_the_lowest_empty_state_percent": {"O 2p": 96, "V 3d": 3, "the rest": 1}, "other_spins_edge_below_the_valence_band_top_eV": 0.27, "other_spins_edge_above_the_conduction_band_bottom_eV": 2.77, "top_and_bottom_have_opposite_spins": false}, "ground_state": {"method": "r²SCAN", "program": "our DFT code", "energy_above_hull_meV_per_atom": 130, "magnetic_order": "ferromagnetic", "kind_of_order_is_decided_in_this_method": false}, "notes_on_the_results": {"notes": ["The remaining notes are on the crystal's structure and ground state.", "The magnetic order is undecided, since the lowest states are too close to rank with confidence."]}, "run_times": {"this_property": ["Our DFT code, r²SCAN single point with density of states (26 atoms, 6×6×6 k-mesh, 9×9×9 k-mesh for the density of states, spin-polarised): 2.9 min on 16 vCPUs (AMD EPYC)."]}}